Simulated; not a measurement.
{"material": "amorphous Ge₁₈S₅₈Se₂₄", "nominal_atomic_percent": {"Ge": 18.0, "S": 58.0, "Se": 24.0}, "how_its_cells_were_made": "A learned potential (a NEP) cooled 6 melts of about 100 atoms (starting temperature 1200 K) at 0.7 K/ps, under 0.3 GPa, and another, PET-MAD, annealed them. VASP, in r²SCAN+rVV10 without spin, then relaxed each glass's atoms and volume at 0 K. The melts were cooled under a load, which was chosen to bring six trial glasses near their measured densities. So fast a quench leaves more disorder than a real glass has, and the composition may really crystallise or unmix.", "cell": "Number 5 of 6. One cell's values scatter about the glass's.", "atoms_in_the_cell": {"Ge": 18, "S": 58, "Se": 24}, "structure": {"method": "A learned potential's quench, last relaxed in r²SCAN+rVV10 by our DFT code.", "cubic_cell_side_angstrom": 14.275, "positions_angstrom": {"Ge": [[3.15, 9.27, 13.72], [7.59, 13.89, 7.91], [8.65, 7.26, 10.96], [4.31, 12.69, 14.11], [6.95, 6.07, 2.64], [11.75, 12.96, 10.07], [10.24, 10.24, 11.32], [4.04, 3.42, 5.14], [9.64, 1.33, 9.05], [11.91, 7.84, 2.58], [7.25, 13.96, 0.84], [1.06, 7.3, 1.46], [14.21, 0.52, 8.56], [1.25, 14.0, 1.34], [9.55, 13.41, 3.66], [4.51, 6.56, 1.06], [2.67, 1.61, 3.21], [5.76, 12.44, 6.17]], "S": [[13.92, 4.33, 13.8], [1.94, 0.35, 7.64], [8.73, 11.88, 5.1], [9.1, 5.87, 2.03], [5.91, 4.83, 1.12], [7.21, 6.6, 9.37], [6.24, 0.35, 6.32], [10.56, 7.38, 9.78], [5.25, 13.98, 12.52], [5.72, 7.94, 2.35], [12.12, 9.99, 3.24], [2.3, 5.6, 10.93], [12.59, 0.33, 2.81], [6.82, 11.46, 4.43], [1.87, 3.09, 4.67], [11.28, 7.93, 0.44], [9.57, 1.92, 2.13], [2.08, 12.59, 14.09], [9.14, 1.31, 4.04], [7.59, 0.77, 9.8], [4.1, 7.28, 13.28], [13.33, 12.74, 8.52], [12.38, 4.63, 8.09], [8.97, 12.74, 1.6], [0.21, 1.34, 10.65], [7.15, 13.29, 12.97], [1.9, 13.79, 3.46], [11.43, 3.77, 11.62], [1.6, 4.85, 9.14], [0.26, 7.44, 13.62], [11.7, 8.54, 11.05], [11.2, 0.8, 10.54], [4.58, 9.83, 9.98], [3.57, 12.18, 6.08], [6.82, 11.82, 8.07], [13.55, 3.45, 6.86], [11.03, 3.05, 13.54], [6.3, 2.94, 12.58], [12.36, 8.11, 6.71], [11.79, 13.15, 4.02], [4.61, 5.56, 4.66], [5.23, 13.48, 1.73], [8.24, 9.35, 11.69], [10.51, 4.33, 7.26], [13.01, 2.52, 13.83], [10.09, 11.59, 9.54], [13.46, 9.77, 6.48], [6.66, 5.35, 4.76], [9.72, 14.26, 7.27], [7.39, 8.3, 8.23], [13.3, 13.64, 1.11], [13.79, 6.68, 2.93], [2.93, 8.87, 5.45], [9.32, 3.55, 8.72], [1.91, 0.21, 10.99], [3.94, 8.32, 8.78], [12.74, 12.21, 11.94], [12.85, 1.54, 7.09]], "Se": [[10.32, 6.49, 3.78], [4.77, 3.08, 10.99], [1.98, 1.95, 0.96], [10.94, 11.64, 13.11], [3.43, 10.75, 4.4], [4.6, 3.26, 7.43], [8.17, 3.86, 11.97], [4.74, 8.51, 6.71], [2.88, 11.14, 10.55], [14.02, 10.04, 4.3], [13.06, 9.06, 14.06], [3.22, 5.21, 7.71], [4.98, 1.89, 3.61], [2.81, 3.82, 12.11], [1.65, 9.64, 11.88], [12.74, 5.42, 12.11], [8.45, 6.01, 12.93], [2.54, 5.54, 1.88], [3.22, 0.98, 9.39], [7.63, 2.02, 1.12], [8.56, 7.92, 6.35], [10.38, 9.3, 6.47], [2.18, 9.37, 1.65], [5.13, 10.52, 13.73]]}}, "density": {"method": "The volume that VASP's r²SCAN+rVV10 gave after the learned potential's quench.", "known_error": "It was about 4% under the measured density in 32 chalcogenide glasses and films.", "g_per_cm3": 2.89}, "thermal_conductivity": {"method": "Calculated by the harmonic theory of Allen and Feldman, in r²SCAN+rVV10 without spin, by our plane-wave PAW DFT code. That relaxed the cell's atoms again at its volume, to 0.003 eV/Å, and found its force constants by perturbation theory, at 300 eV and Γ. They were interpolated to 4×4×4 wavevectors, with the long-ranged forces of the Born charges. A mode's diffusivity sums its couplings to the others by the heat flux, and we gave that sum's delta function a Gaussian's standard deviation of 0.56 meV, which is four spacings of the lower half of the modes. The modes have Bose–Einstein statistics, and the structure is frozen at every temperature. Anharmonicity, the long free paths of sound waves, any electrons' heat and a film's interfaces are left out.", "known_error": "It usually reads low, and it failed its check on changes. For about 35 chalcogenide glasses and films at room temperature, it gave a median of about 0.75 of the measured value, and 0.6 to 1.15 for eight in ten. Most bulk selenides read about 0.7, as did Ge₂Sb₂Te₅, the best-measured film, while one laboratory's films and two Te-rich glasses mostly read high. It followed the changes among bulk Ge–Ga–Se glasses, but among like tellurides it did worse than assuming none. Other temperatures are unchecked, and many such glasses soften or crystallise below 600 K.", "cautions": ["Some of these results are doubtful; see the notes after them."], "at_300_k_w_per_m_k": 0.142, "along_x_y_and_z_at_300_k_w_per_m_k": [0.178, 0.125, 0.124], "by_temperature_w_per_m_k": {"100 K": 0.125, "150 K": 0.134, "200 K": 0.138, "250 K": 0.141, "300 K": 0.142, "400 K": 0.144, "500 K": 0.145, "600 K": 0.145}, "notes_on_the_results": {"cautions": ["In this cell, some interpolated modes away from Γ are imaginary, and are left out."]}}, "dielectric_response": {"method": "Perturbation theory in r²SCAN+rVV10 by our DFT code, on one shifted k-point, with the ions' part from the harmonic modes at Γ. One soft mode can dominate that part in a cell.", "known_error": "These weren't checked against measurements, and defect levels in a quenched cell's gap can inflate them. In 99 chalcogenide cells the electronic constant was a median 6% above that of a method in VASP, and the static one 9%.", "electronic_dielectric_constant": 4.94, "static_dielectric_constant": 6.06, "mean_born_charges_e": {"Ge": 2.43, "S": -0.68, "Se": -0.18}}, "run_times": ["r²SCAN+rVV10 relaxation, perturbation theory with a field and Allen–Feldman sums in our DFT code (100 atoms): 657 s on 16 vCPUs (AMD EPYC)."]}